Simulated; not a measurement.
{"formula": "Rb3VBr6", "space_group": "P2_1/c", "property": "Bader charges", "method": {"name": "r²SCAN+U+rVV10 (U = 1 eV on V), with Bader's analysis of the density", "program": "our DFT code", "known_error": "In our tests on over 100 crystals, our DFT code's and VASP's mean charges of an element differed by 0.01 e in the median, and by about 0.3 e at most, in perchlorates, where our DFT code's match a calculation with all the electrons."}, "notes": ["A Bader charge is not an oxidation state: in a salt it's usually smaller, and in an alloy it also counts how the atoms share the space.", "Our own script averages the atoms' charges, and gives any maximum of the density on a bond between two like atoms of a non-metal or metalloid to those atoms.", "The remaining notes are on the crystal's structure and ground state.", "In our tests on five chlorides and bromides, the gap in r²SCAN with a U was up to 1.5 eV too narrow.", "r²SCAN+U+rVV10 can choose the wrong magnetic order, or give one to a crystal that really has none."], "caution": "The crystal's structure or ground state is in some doubt; see the notes after the results.", "values": {"mean_charges_e": {"Rb": 0.85, "V": 1.67, "Br": -0.7}, "mean_basin_volumes_Å3": {"Rb": 29.0, "V": 10.3, "Br": 41.3}}, "structure": {"cell": {"a": 7.618, "b": 8.258, "c": 13.577, "beta": 124.88}, "sites": [["Rb", "2a", 0, 0, 0], ["Rb", "4e", 0.2858, 0.081, 0.7538], ["V", "2d", 0.5, 0, 0.5], ["Br", "4e", 0.18, 0.0298, 0.2824], ["Br", "4e", 0.2656, 0.6597, 0.0458], ["Br", "4e", 0.3981, 0.233, 0.0529]], "relaxed_in": "r²SCAN+U+rVV10 (U = 1 eV on V)", "starting_structure": "a calculated one from the Alexandria database"}, "ground_state": {"method": "r²SCAN+U+rVV10", "program": "our DFT code", "energy_above_hull_meV_per_atom": 29, "magnetic_order": "ferromagnetic", "kind_of_order_is_decided_in_this_method": false}, "notes_on_the_results": {"notes": ["The remaining notes are on the crystal's structure and ground state.", "Another structure of this formula, one built by analogy with a form of Rb₃CrBr₆, in space group R-3c, lies 16 meV per atom below the crystal.", "The magnetic order is undecided, since the lowest states are too close to rank with confidence. The spins lie 7.6 Å or more apart and hardly couple, so they would be paramagnetic at all but the lowest temperatures."]}, "run_times": {"this_property": ["Our DFT code, r²SCAN+U+rVV10 single point with Bader charges (20 atoms, 72 k-points, spin-polarised): 78 s on 16 vCPUs (Intel Xeon)."]}}